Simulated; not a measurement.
{"formula": "NiCu5Zn2", "space_group": "P4/mmm", "property": "orbital make-up of the electronic states", "method": {"name": "r²SCAN, with Löwdin's projections of the states", "program": "our DFT code", "known_error": "In our tests on 61 crystals, our DFT code and VASP agreed within 0.05 eV on a centre and 1 point on a share nine times in ten, but another choice of orbitals often changes a share by 10 to 60% of itself, and typically moves a centre by 0.1 eV, or by 0.3 for an early metal's d and 0.7 for a metal's p."}, "notes": ["Our DFT code projects the states on free atoms' orbitals, made orthogonal by Löwdin's method, and our own script averages over energy, so counts and shares are approximate.", "A shell's centre is the mean energy of the middle 80% of its filled states, over all its element's atoms, and its marks are the means around their 10% and 90% points. Its count includes its share of the bonds, so a formally empty shell has one too.", "In our tests against measurement (in arXiv:1505.05245 and arXiv:2007.11150), r²SCAN put the d states of Zn and Cd 1.6 to 3.2 eV too high.", "Energies are from the Fermi level, and states are counted down to −12 eV, or −17 for Zn 3d. A shell may have gaps between its marks, so its centre is a mean and needn't be a level. Weight in a distant band can pull a mark far out, and the centre too.", "Densities of states are of both spins, and are converged to about 5%, except beside narrow peaks and in dips. Those at the Fermi level are averaged over about 0.1 eV, so beside a steep edge they take in its tail."], "caution": "Some of these results are doubtful; see the notes after them.", "structure": {"cell": {"a": 3.608, "c": 7.201}, "sites": [["Ni", "1a", 0, 0, 0], ["Cu", "1d", 0.5, 0.5, 0.5], ["Cu", "4i", 0, 0.5, 0.2481], ["Zn", "1b", 0, 0, 0.5], ["Zn", "1c", 0.5, 0.5, 0]], "relaxed_in": "r²SCAN", "starting_structure": "a calculated one from the Open Quantum Materials Database"}, "values": {"filled_shells": {"Ni 3d": {"electrons_per_atom": 9.0, "centre_eV": -1.53, "lower_mark_eV": -3.5, "upper_mark_eV": -0.8}, "Cu 3d": {"electrons_per_atom": 9.8, "centre_eV": -3.24, "lower_mark_eV": -4.5, "upper_mark_eV": -2.0}, "Zn 3d": {"electrons_per_atom": 10.0, "centre_eV": -7.67, "lower_mark_eV": -7.9, "upper_mark_eV": -7.0}}, "states_at_the_fermi_level_per_eV_per_atom": 0.37, "mean_states_per_eV_per_atom_in_ranges_from_the_fermi_level": {"−1.5 to 0 eV": 0.92, "−0.3 to 0 eV": 0.38, "0 to 0.3 eV": 0.34, "0 to 1.5 eV": 0.29}, "shares_at_the_fermi_level_percent": {"Ni 3d": 27, "Cu 3d": 16, "Zn 3d": 1, "the rest": 56}, "states_at_the_fermi_level_per_eV_per_atom_of_its_element": {"Ni 3d": 0.8, "Cu 3d": 0.096, "Zn 3d": 0.011}}, "ground_state": {"method": "r²SCAN", "program": "our DFT code", "energy_above_hull_meV_per_atom": 23, "magnetic_order": "none"}, "notes_on_the_results": {"notes": ["Within 1.5 eV of the Fermi level the density of states, per eV and atom and averaged over about 0.1 eV, is highest (2.17) at −1.25 eV. It stays above half of that from −1.48 to −0.93 eV. Within 1.5 eV of the Fermi level it is lowest (0.26) at the upper end of that range.", "The rest of the states lies in shells that aren't named, such as most elements' outer s, or in no orbital, as between the atoms. At the Fermi level it is so large that the named shells are a poor description. Most metals' empty p shells aren't projected on, so their neighbours' counts and shares take in part of that weight.", "The remaining notes are on the crystal's structure and ground state.", "The crystal's relaxation moved far from the starting structure.", "Another structure of this formula, one from Alexandria in space group Pbam, lies 14 meV per atom below the crystal."]}, "run_times": {"this_property": ["Our DFT code, r²SCAN single point with density of states (8 atoms, 500 k-points, 2,916-point k-mesh for the density of states): 74 s on 4 vCPUs (Intel Xeon)."]}}